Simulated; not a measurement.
{"formula": "EuAl2", "space_group": "Fd-3m", "property": "surface energy and work function", "of": {"face": "(1 1 1)", "termination": "half a plane of Al, with Eu at 0.58 Å beneath it as cut"}, "method": {"name": "r²SCAN on a slab", "program": "dft", "known_error": "In our r²SCAN tests on four faces of Fe and Ni, work functions were 0.25 to 1.0 eV too low, and Fe's mean surface energy matched measurement; other magnets' are untested."}, "notes": ["The slab was started in the crystal's magnetic order, and no other was tried at the face.", "The surface stress is rough: in our test on one face of a metal, it went from 0.8 to 1.9 N/m with the mesh and the thickness.", "The moments are sizes, for each element's outermost atoms, however deep those lie. Each is within a sphere whose radius is about 0.4 of its atom's shortest bond, so a change in that bond at the face changes the value by that alone.", "The cut leaves half of one plane on each side, and a face that ends in a whole plane can have very different values.", "The cut breaks 32.1 Eu–Al (3.33 Å), 10.7 Al–Al (2.84 Å) and 10.7 Eu–Eu (3.48 Å) bonds per nm², for the two new faces together.", "The slab is bare and stoichiometric. A learned potential (PET-OMat) chose its cut and starting positions, from which r²SCAN relaxed it. A reconstruction may have been missed, and no other thickness was tried.", "The remaining notes are on the crystal's structure and ground state.", "r²SCAN puts Eu's filled 4f levels too high, which narrows the gap of a compound of divalent Eu or closes it, and its volume can be 5% too small.", "r²SCAN can choose the wrong magnetic order in a metal."], "caution": "The crystal's structure or ground state is in some doubt; see the notes after the results.", "values": {"surface_energy_J_per_m2": 1.06, "work_function_eV": 2.66, "tensile_surface_stress_averaged_over_directions_N_per_m": 1.2, "outer_atoms_move_out_from_slab_middle_A": {"Al": -0.21}, "moment_within_spheres_of_topmost_atoms_μB": {"Eu": 6.95}, "their_moment_within_spheres_in_the_crystal_μB": {"Eu": 6.86}}, "structure": {"origin_choice": 2, "cell": {"a": 8.042}, "sites": [["Eu", "8a", 0.125, 0.125, 0.125], ["Al", "16d", 0.5, 0.5, 0.5]], "relaxed_in": "r²SCAN", "starting_structure": "a calculated one from the Materials Project", "slab": {"atoms": 36, "thickness_A": 13.9, "surface_cell": {"a": 5.69, "b": 9.85, "gamma": 90.0}}}, "ground_state": {"method": "r²SCAN", "program": "dft", "energy_above_hull_meV_per_atom": 0, "magnetic_order": "antiferromagnetic"}, "notes_on_the_results": {"notes": ["Another cut of this face gives 1.12 J/m², as the mean of its two sides.", "The remaining notes are on the crystal's structure and ground state.", "Learned potentials relaxed some other structures of this formula and put them higher, and DFT didn't calculate them, so one may still be lower."]}, "run_times": {"this_property": ["The learned potential PET-OMat, first guess at the structure, which DFT may not use (12 atoms): 9 s on 4 vCPUs (Intel Xeon).", "The learned potential PET-OMat, screening and relaxations of candidate slabs, 3 runs (at most 96 atoms): from 44 s (1 face) to 2.5 min (7 faces) on 16 vCPUs (AMD EPYC), summing to 4.1 min.", "r²SCAN relaxation in a fixed cell, 6 runs (spin-polarised, cell with vacuum): from 51 s (24 atoms, 35 k-points, 4 steps) to 2.2 min (36 atoms, 28 k-points, 4 steps) on 16 vCPUs, summing to 8.2 min.", "r²SCAN single point, 10 runs (spin-polarised): from 22 s (12 atoms, 900 k-points) to 3.2 min (24 atoms, 70 k-points, cell with vacuum) on 16 vCPUs, summing to 15 min.", "Together these used 7.4 vCPU-hours.", "These runs were for 6 cuts of its faces together."]}}